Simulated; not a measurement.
{"formula": "CaLaIrGe2", "space_group": "C2/m", "property": "band gap", "method": {"name": "HSE06, without phonons or spin–orbit coupling", "program": "dft", "known_error": "In our tests HSE06 closed several narrow gaps, of up to 0.3 eV, and an optical one of 0.75 eV. A zero can also be false where the real crystal has a lower symmetry."}, "structure": {"cell": {"a": 11.102, "b": 4.339, "c": 10.619, "beta": 117.04}, "sites": [["Ca", "4i", 0.0092, 0, 0.3366], ["La", "4i", 0.1945, 0, 0.1186], ["Ir", "4i", 0.2748, 0, 0.6631], ["Ge", "4i", 0.3321, 0, 0.4474], ["Ge", "4i", 0.4892, 0, 0.1195]], "relaxed_in": "r²SCAN", "starting_structure": "a calculated one, made by putting other elements into a structure from the Materials Project or the Crystallography Open Database and relaxing it with the learned potential PET-OMat"}, "values": {"band_gap_eV": 0.0, "band_gap_with_spin_orbit_eV": null}, "ground_state": {"method": "r²SCAN", "program": "dft", "energy_above_hull_meV_per_atom": 56, "band_gap_eV": 0.0, "band_gap_with_spin_orbit_eV": 0.0, "magnetic_order": "none"}, "notes_on_the_results": {"notes": ["HSE06 with spin–orbit coupling wasn't run, since so plain a metal would have no gap with it either."]}, "run_times": {"this_property": ["HSE06 single point with band energies (10 atoms, 100 k-points, bands at 10 k-points): 51 s on 16 vCPUs (AMD EPYC)."]}}